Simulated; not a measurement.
{"formula": "CaSnP", "space_group": "P4/nmm", "property": "plasma frequency and Fermi velocity", "method": {"name": "r²SCAN+rVV10", "program": "The DFT code and BoltzTraP2 26.3.1", "known_error": "In our tests on 28 metals, its plasma frequencies missed the measured ones by 13% in the median and were mostly too high, most of all in the magnets Fe and FeSn, at 1.7 and 2.6 times the measured."}, "notes": ["BoltzTraP2 interpolated the bands from 324 irreducible k-points. The sums over the Fermi surface are at 300 K, without spin–orbit coupling. The plasma frequency is Drude's, unscreened. All electrons are taken to have one mean free path λ, which isn't calculated. Correlations that make electrons heavier are left out."], "structure": {"origin_choice": 2, "cell": {"a": 4.162, "c": 8.775}, "sites": [["Ca", "2c", 0.25, 0.25, 0.1587], ["Sn", "2c", 0.25, 0.25, 0.5504], ["P", "2c", 0.25, 0.25, 0.8306]], "relaxed_in": "r²SCAN+rVV10", "starting_structure": "a calculated one, made by putting other elements into a structure from the Materials Project or the Crystallography Open Database and relaxing it with the learned potential PET-OMat"}, "values": {"plasma_frequency_eV": 4.48, "rms_fermi_velocity_1e5_m_per_s": 9.23, "resistivity_times_mean_free_path_1e-16_ohm_m2": 24.9, "lowest_plasma_frequency_eV": 1.88, "highest_plasma_frequency_eV": 5.32, "resistivity_times_mean_free_path_along_best_axis_1e-16_ohm_m2": 18.5, "resistivity_times_mean_free_path_along_worst_axis_1e-16_ohm_m2": 82.2}, "ground_state": {"method": "r²SCAN+rVV10", "program": "dft", "energy_above_hull_meV_per_atom": 0, "magnetic_order": "none"}, "notes_on_the_results": {"notes": ["The plasma frequency is 5.32 eV in the ab plane and 1.88 along c, with a root mean square of 4.48. On their own k-mesh, these sums have 0.23 states per eV and atom at the Fermi level.", "The resistivity times λ is 18.5 × 10⁻¹⁶ Ω m² in the ab plane and 82.2 along c, with a harmonic mean of 24.9."]}, "run_times": {"this_property": ["r²SCAN+rVV10 single point with band energies, 2 runs (6 atoms, 294 k-points): 8 s (bands at 60 k-points) and 8 s (bands at 135 k-points) on 4 vCPUs (AMD EPYC).", "r²SCAN+rVV10 single point with band energies, 3 runs (6 atoms, 294 k-points): from 7 s to 9 s (both of those: bands at 320 k-points) on 16 vCPUs (AMD EPYC), summing to 24 s.", "BoltzTraP2, band interpolation and Boltzmann transport, 3 runs (6 atoms, 2 bands): from 4 s (135 irreducible k-points) to 5 s (324 irreducible k-points) on 4 vCPUs (Intel Xeon), summing to 14 s.", "Together these used 8.4 vCPU-minutes."]}}